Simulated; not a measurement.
{"formula": "Cs2HfMo3O12", "space_group": "C2/c", "property": "band gap", "method": {"name": "HSE06, without phonons or spin–orbit coupling, but for the values that name the coupling", "program": "dft"}, "notes": ["The change that spin–orbit coupling makes to the gap is from HSE06 made self-consistent with it.", "Coordinates of k are in the reciprocal axes of the conventional cell."], "values": {"band_gap_eV": 5.28, "gap_type": "indirect", "valence_top_at": "zone-boundary point k = (0.5, 0.5, −0.5)", "conduction_bottom_at": "zone-boundary point k = (1, 0, 0)", "least_direct_gap_eV": 5.31, "least_direct_gap_at": "zone-boundary point k = (1, 0, 0)", "band_gap_with_spin_orbit_eV": 5.27, "gap_type_with_spin_orbit": "indirect, but nearly direct", "least_direct_gap_with_spin_orbit_eV": 5.3}, "structure": {"cell": {"a": 19.428, "b": 6.987, "c": 10.799, "beta": 105.46}, "sites": [["Cs", "8f", 0.1665, 0.4666, 0.065], ["Hf", "4a", 0, 0, 0], ["Mo", "4e", 0, 0.613, 0.25], ["Mo", "8f", 0.1306, 0.096, 0.3201], ["O", "8f", 0.0104, 0.2407, 0.8928], ["O", "8f", 0.0741, 0.4689, 0.2693], ["O", "8f", 0.0766, 0.1392, 0.4319], ["O", "8f", 0.0806, 0.0986, 0.1515], ["O", "8f", 0.1657, 0.1306, 0.8532], ["O", "8f", 0.2032, 0.2474, 0.3469]], "relaxed_in": "r²SCAN", "starting_structure": "a calculated one from the Open Quantum Materials Database"}, "ground_state": {"method": "r²SCAN", "program": "dft", "energy_above_hull_meV_per_atom": 0, "band_gap_eV": 4.22, "band_gap_with_spin_orbit_eV": 4.21, "magnetic_order": "none"}, "notes_on_the_results": {"on_the_method": {"known_error": "In our tests on 35 oxides of early transition metals to which it gave over 4 eV, HSE06's gap was always wider than the measured one, mostly an edge of absorption, by 1.0 eV on average."}}, "run_times": {"this_property": ["HSE06 single point with band energies, 2 runs (36 atoms, 9 k-points): 34 s (bands at 2 k-points) and 45 s (bands at 5 k-points) on 16 vCPUs (AMD EPYC).", "HSE06+SOC single point with band energies (36 atoms, 9 k-points, bands at 2 k-points): 2.5 min on 32 vCPUs (AMD EPYC).", "Together these used 1.7 vCPU-hours."]}}